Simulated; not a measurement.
{"formula": "Cs2SrCaBr6", "space_group": "Fm-3m", "property": "Bader charges", "method": {"name": "r²SCAN+rVV10, with Bader's analysis of the density", "program": "our DFT code", "known_error": "In our tests on over 100 crystals, our DFT code's and VASP's mean charges of an element differed by 0.01 e in the median, and by about 0.3 e at most, in perchlorates, where our DFT code's match a calculation with all the electrons."}, "notes": ["A Bader charge is not an oxidation state: in a salt it's usually smaller, and in an alloy it also counts how the atoms share the space.", "Our own script averages the atoms' charges, and gives any maximum of the density on a bond between two like atoms of a non-metal or metalloid to those atoms.", "The remaining notes are on the crystal's structure and ground state.", "The gap of a halide in r²SCAN+rVV10 is typically 25 to 35% too narrow, by our tests."], "structure": {"cell": {"a": 11.561}, "sites": [["Cs", "8c", 0.25, 0.25, 0.25], ["Sr", "4a", 0, 0, 0], ["Ca", "4b", 0.5, 0.5, 0.5], ["Br", "24e", 0.2555, 0, 0]], "relaxed_in": "r²SCAN+rVV10", "starting_structure": "a calculated one from the Alexandria database"}, "values": {"mean_charges_e": {"Cs": 0.88, "Sr": 1.57, "Ca": 1.55, "Br": -0.81}, "mean_basin_volumes_Å3": {"Cs": 43.7, "Sr": 18.3, "Ca": 13.1, "Br": 44.1}}, "ground_state": {"method": "r²SCAN+rVV10", "program": "our DFT code", "energy_above_hull_meV_per_atom": 22, "magnetic_order": "none"}, "run_times": {"this_property": ["Our DFT code, r²SCAN+rVV10 single point with Bader charges (10 atoms, 5×5×5 k-mesh): 35 s on 4 vCPUs (Intel Xeon)."]}}